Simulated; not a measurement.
{"formula": "BaLaAlS4", "space_group": "P2_1/m", "property": "band gap under pressure", "method": {"name": "r²SCAN+rVV10, from cells of slightly less and more volume with the shape and atoms relaxed, at 0 K", "program": "dft", "known_error": "In our tests of r²SCAN on nine mostly stiff crystals without moments, the gap's dE/d ln V was on average 1.0 eV from the measured one and its dE/dP 7 meV per GPa, though a soft crystal's error per GPa can be many times that."}, "notes": ["The remaining notes are on the crystal's structure and ground state.", "The gap in r²SCAN+rVV10 is typically 20 to 30% too narrow, by our tests."], "caution": "Some of these results are doubtful; see the notes after them.", "structure": {"cell": {"a": 6.647, "b": 6.658, "c": 8.527, "beta": 108.08}, "sites": [["Ba", "2e", 0.2322, 0.25, 0.4328], ["La", "2e", 0.2743, 0.25, 0.9473], ["Al", "2e", 0.7232, 0.25, 0.8118], ["S", "2e", 0.9183, 0.25, 0.6417], ["S", "2e", 0.918, 0.25, 0.0764], ["S", "4f", 0.5046, 0.0058, 0.2352]], "relaxed_in": "r²SCAN+rVV10", "starting_structure": "a calculated one from the Alexandria database"}, "values": {"gap_slope_with_pressure_meV_per_GPa": -74.2, "gap_slope_with_log_volume_eV": 3.23, "least_direct_gap_slope_with_log_volume_eV": 3.8, "hydrostatic_bulk_modulus_GPa": 43.6}, "ground_state": {"method": "r²SCAN+rVV10", "program": "dft", "energy_above_hull_meV_per_atom": 1, "band_gap_eV": 2.1, "magnetic_order": "none"}, "notes_on_the_results": {"notes": ["With 2% less and more volume (steps of 0.02 in ln V), and the shape and atoms relaxed, the pressure changes by +0.92 and −0.83 GPa, which is a bulk modulus of 43.6 GPa. Each 1% of volume changes a by 0.36%, b by 0.41% and c by 0.18%, and the angles too.", "The r²SCAN+rVV10 gap changes by −68 meV when squeezed and by +61 meV when stretched, so dE/d ln V is 3.23 eV and dE/dP is −74.2 meV per GPa.", "The least direct gap changes by −82 meV when squeezed and by +70 meV when stretched, so its dE/d ln V is 3.80 eV and its dE/dP is −87.1 meV per GPa.", "In this method a strain lowers the structure's energy, so it is mechanically unstable, and these results are for it with its symmetry kept."]}, "run_times": {"this_property": ["r²SCAN+rVV10 relaxation in a fixed cell, 7 runs (14 atoms, 120 k-points): from 13 s (2 steps) to 37 s (5 steps) on 16 vCPUs (AMD EPYC), summing to 2.6 min.", "r²SCAN+rVV10 single point with band energies, 3 runs (14 atoms, 24 k-points, bands at 51 k-points): 9 to 12 s each on 16 vCPUs (AMD EPYC), summing to 31 s.", "Together these used 50 vCPU-minutes."]}}